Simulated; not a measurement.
{"formula": "LaMgH5", "space_group": "Cmcm", "property": "Bader charges", "method": {"name": "r²SCAN, with Bader's analysis of the density", "program": "our DFT code", "known_error": "In our tests on over 100 crystals, our DFT code's and VASP's mean charges of an element differed by 0.01 e in the median, and by about 0.3 e at most, in perchlorates, where our DFT code's match a calculation with all the electrons."}, "notes": ["Sites are numbered by element in the order of the structure's list, and are given only where an element's atoms differ by 0.05 e or more.", "A Bader charge is not an oxidation state: in a salt it's usually smaller, and in an alloy it also counts how the atoms share the space.", "Our own script averages the atoms' charges, and gives any maximum of the density on a bond between two like atoms of a non-metal or metalloid to those atoms.", "The remaining notes are on the crystal's structure and ground state.", "The gap in r²SCAN is typically 20 to 30% too narrow, by our tests."], "values": {"mean_charges_e": {"La": 1.86, "Mg": 1.67, "H": -0.71}, "charges_of_unlike_sites_e": {"H1": -0.64, "H2": -0.74, "H3": -0.71}, "mean_basin_volumes_Å3": {"La": 20.0, "Mg": 5.2, "H": 8.8}}, "structure": {"cell": {"a": 4.414, "b": 12.598, "c": 4.969}, "sites": [["La", "4c", 0, 0.146, 0.25], ["Mg", "4c", 0, 0.4239, 0.25], ["H", "4c", 0, 0.8541, 0.25], ["H", "8e", 0.2366, 0, 0], ["H", "8f", 0, 0.3165, 0.5164]], "relaxed_in": "r²SCAN", "starting_structure": "a calculated one from the Alexandria database"}, "ground_state": {"method": "r²SCAN", "program": "our DFT code", "energy_above_hull_meV_per_atom": 19, "magnetic_order": "none"}, "run_times": {"this_property": ["Our DFT code, r²SCAN single point with Bader charges (14 atoms, 270 k-points): 14 s on 4 vCPUs (Intel Xeon)."]}}